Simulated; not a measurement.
{"step": "Rh(CH2CHCH)(CO)2* → Rh(CO)2* + CH2CHCH*", "face": "Rh(211)", "about": "Part of a network of reactions for the thermal atomic layer deposition of Rh on itself. The slab was cut from the crystal at rev-vdW-DF2's lattice (a = 3.811 Å), and is 8.4 Å thick, with its lowest 50% of atoms held. It has (111) terraces three atoms wide, between (100) steps. In rev-vdW-DF2's tests of this slab with Cl, CO and an adatom, a finer k-mesh than the energies' moved an energy of adsorption by up to 0.02 eV (1.3%), a wider cell (where the site was the same) by 0.006 eV (0.4%), and more held layers by 0.03 eV (1.7%), where the percentages are of those energies' mean size. The clean slab has no moment in rev-vdW-DF2, but r²SCAN+rVV10 has a magnetic state that is 2 meV an atom lower, which isn't used.", "method": "Plane-wave PAW DFT in our DFT code. rev-vdW-DF2 made the structures and vibrations, from starts that learned potentials proposed, and r²SCAN+rVV10, optB88-vdW and RPBE are single points on those structures. optB88-vdW is close kin to rev-vdW-DF2, so their agreement shows little, and RPBE has no dispersion, so it binds large fragments too weakly. A star marks what is adsorbed. Each fragment is alone in its cell on a clean face, where a film that grows is crowded and rough. Energies are electronic, with no zero-point energy unless they say so. The slab is Rh72, with its lowest 36 atoms held, in a cell of 1.07 nm² by 25 Å, with a dipole correction. Its k-mesh is 2×2 shifted for structures and 3×3 for energies, which are extrapolated from a Gaussian smearing of 0.2 eV. Each energy had a search for lower electronic states. rev-vdW-DF2's also tested for a magnet, and the other methods have spin only where it found one. Wavenumbers are with the slab held still, so by the reduced mass the stretch of a bond to one of its atoms is too low, by up to about half where that atom is much the lighter. Reactants and products are each at their lowest found, and apart, from runs that aren't among those timed here. Atoms count as bonded within 1.22 times the sum of their covalent radii plus 0.1 Å, and hollows of different stacking aren't told apart.", "search": "The learned potential PET-MAD began 32 scans, and refined the lowest, which it also tried at 24 other places. Another learned potential climbed from 32 copies of the lowest tops. DFT tried 4 of the lowest paths, and a lower one may exist. Moves between sites and conformers are taken to be faster than the step. One calculator jumped between all these structures, which is the likely cause of any warning on its trajectory's energy.", "known_errors": ["Against 15 barriers of small molecules on Ru, Rh, Ir and NiAl, derived from measurements (three are those of functionals that match molecular beams, one of them RPBE), the mean absolute error was 0.41 eV (46% of the mean size) in rev-vdW-DF2, 0.50 (55%) in r²SCAN+rVV10, 0.35 (39%) in optB88-vdW and 0.16 (18%) in RPBE. On average rev-vdW-DF2 put the 7 from the gas 0.56 eV (77%) too low, the 5 splittings on the surface 0.29 eV (31%) too low and the 3 recombinations 0.28 eV (22%) too high. In rev-vdW-DF2, 29 differences between them of over 0.2 eV (0.87 on average) were 58% off, and 86% had the right sign. So rev-vdW-DF2 missed our pass mark (0.2 eV and 25%, with differences under 50% off and 85% right in sign). RPBE met it. Trends between faces are barely tested. No measured case had a halogen, a precursor or a large ligand, or was on Mo or a silicide.", "In all 26 whole reactions that were checked against tabulated enthalpies (of metal halides, carbonyls and RuO₄), all four methods put the way from the gaseous precursor to the film too far uphill, by a mean 1.6 to 1.9 eV a molecule (47% to 57% of the mean size). Their spread doesn't show this error, and how it's shared among the steps is unknown.", "A random 162 steps were searched again on PET-MAD alone, about three times as hard and from another seed. In rev-vdW-DF2 its top was over 0.1 eV lower (about 14% of a typical barrier) in 24, and that much higher in 11. Only 10 of the lower ones were converged saddles that lead to the products, and those were at most 0.5 eV lower.", "As a test of the program alone, VASP made r²SCAN+rVV10 single points on the same structures for 1099 steps of smaller fragments without spin. Its barriers differed from our DFT code's by a mean 0.004 eV (0.6% of their mean size), and by at most 0.03."], "outcome": "The top is a saddle that was converged on DFT's forces, with a negative curvature along its mode. DFT relaxations from its two sides gave the structures before and after it. Those could stop at 0.05 eV/Å, so either may be a shelf and no true minimum.", "top_above_the_reactants_eV": {"rev-vdW-DF2": 0.31, "r²SCAN+rVV10": 0.27, "optB88-vdW": 0.37, "RPBE": 0.37, "range": "0.10 eV, 30% of their mean size (0.10 eV without RPBE)"}, "reaction_energy_eV": {"rev-vdW-DF2": -0.03, "r²SCAN+rVV10": -0.12, "optB88-vdW": 0.04, "RPBE": 0.04, "range": "0.16 eV, of values near zero (0.16 eV without RPBE)", "signs": "differ"}, "rates": {"about": "By transition-state theory, at kT/h over the highest in free energy of the top and the two sides, with no tunnelling, diffusion or count of equivalent paths. Where two fragments meet, a constant is per site, and is to be multiplied by both coverages. The adsorbate's atoms vibrate harmonically on a rigid slab, with imaginary modes and those under 50 cm⁻¹ raised to that, which understates the entropy of what is loosely bound.", "°C": [200, 300, 400], "forward": {"rev-vdW-DF2_zero_point_change_to_the_top_eV": -0.05, "rev-vdW-DF2_prefactor_over_the_top_at_300_°C_per_s": "7.3e+12", "log10_rate_constant_per_s": {"rev-vdW-DF2": [10.1, 10.6, 11.0], "r²SCAN+rVV10": [10.5, 11.0, 11.3], "optB88-vdW": [9.5, 10.1, 10.5], "RPBE": [9.5, 10.1, 10.5], "range": [1.0, 0.9, 0.8], "range_without_RPBE": [1.0, 0.9, 0.8]}}, "backward": {"rev-vdW-DF2_zero_point_change_to_the_top_eV": -0.02, "rev-vdW-DF2_prefactor_over_the_top_at_300_°C_per_s": "8.3e+12", "log10_rate_constant_per_s": {"rev-vdW-DF2": [9.5, 10.1, 10.5], "r²SCAN+rVV10": [9.0, 9.7, 10.2], "optB88-vdW": [9.6, 10.2, 10.6], "RPBE": [9.6, 10.2, 10.6], "range": [0.6, 0.5, 0.4], "range_without_RPBE": [0.6, 0.5, 0.4]}}}, "in_rev-vdW-DF2": {"apart": {"Rh(CH2CHCH)(CO)2*": "Rh to 5 Rh; C to 2 Rh; C to 1 Rh (×2)", "Rh(CO)2*": "Rh to 5 Rh; C to 2 Rh; C to 1 Rh", "CH2CHCH*": "C to 2 Rh; C to 1 Rh (×2)"}, "along_the_path": {"before": {"eV_against_the_top_on_the_structures_mesh": -0.27, "parting_Rh1–C6_Å": 2.16, "bonded": "Rh to 5 Rh; C to 2 Rh; C to 1 Rh (×3)"}, "top": {"eV_against_the_top_on_the_structures_mesh": 0.0, "parting_Rh1–C6_Å": 2.55, "bonded": "Rh to 5 Rh; C to 3 Rh; C to 1 Rh (×4)"}, "after": {"eV_against_the_top_on_the_structures_mesh": -0.08, "parting_Rh1–C6_Å": 2.92, "bonded": "Rh to 5 Rh; C to 2 Rh; C to 1 Rh (×4)"}}, "at_the_top": {"bonds_to_the_slab_Å": {"Rh1–Rh(s)": [2.63, 2.65, 2.67, 2.7, 2.71], "C2–Rh(s)": [2.0, 2.26, 2.41], "C4–Rh(s)": [2.15], "C6–Rh(s)": [2.2], "C9–Rh(s)": [2.0], "C11–Rh(s)": [2.01]}, "own_bonds_Å": {"C2–C4": 1.44, "C4–C6": 1.44, "Rh1–C9": 2.0, "C9–O10": 1.18, "Rh1–C11": 2.0, "C11–O12": 1.18}, "bader_charge_e": -0.54, "bader_charges_e": {"Rh1": 0.25, "C2": -0.26, "C4": -0.07, "C6": -0.14, "C9": 0.81, "O10": -1.09, "C11": 0.81, "O12": -1.09}, "work_function_eV": {"clean": 5.15, "with_it": 5.18}, "d_band_centre_of_the_bonded_atoms_when_clean_eV": -1.75, "largest_move_of_a_slab_atom_Å": 0.21, "wavenumbers_cm-1": "90i 27 43 90 119 137 151 193 202 217 297 312 351 361 374 383 400 414 435 516 599 717 855 915 953 990 1163 1176 1339 1405 1779 1801 2874 2927 3021 3068", "structure_Å": "Rh1 0.00 0.00 0.86; C2 -4.50 -0.64 1.33; H3 -5.39 -1.20 1.67; C4 -3.28 -0.84 2.07; H5 -3.17 -1.76 2.66; C6 -2.23 0.14 2.08; H7 -2.49 1.19 1.95; H8 -1.40 -0.05 2.78; C9 0.70 -1.73 1.59; O10 1.39 -2.04 2.49; C11 1.17 1.50 1.47; O12 1.51 1.97 2.49; Rh(s) -1.08 0.96 -1.43; Rh(s) 1.05 -0.78 -1.43; Rh(s) 1.38 1.79 -0.51; Rh(s) -2.43 -0.80 0.10; Rh(s) -0.33 -2.56 0.09; Rh(s) -4.90 -1.66 -0.64; Rh(s) -4.61 0.91 0.06"}}, "run_times": ["a search for a fragment's poses with the learned potential PET-MAD (84 atoms): 1,029 s on 16 vCPUs (AMD EPYC).", "a search for a step's saddles with the learned potential PET-MAD (84 atoms): 1,166 s on 16 vCPUs (Intel Xeon).", "rev-vdW-DF2 search for a saddle and its ends in our DFT code, with the learned potential PET-MAD choosing the steps, 2 runs (84 atoms): 461 to 1,062 s each on 16 vCPUs (AMD EPYC, Intel Xeon).", "rev-vdW-DF2 relaxation of a slab in our DFT code (72 atoms): 34 s on 16 vCPUs (AMD EPYC).", "rev-vdW-DF2 single point on a slab in our DFT code, with a search for lower electronic states, 3 runs (72 to 84 atoms): 25 to 363 s each on 16 vCPUs (AMD EPYC).", "r²SCAN+rVV10 single point on a slab in our DFT code, with a search for lower electronic states, 2 runs (72 to 84 atoms): 122 to 315 s each on 16 vCPUs (AMD EPYC, Intel Xeon).", "optB88-vdW single point on a slab in our DFT code, with a search for lower electronic states, 2 runs (72 to 84 atoms): 38 to 83 s each on 16 vCPUs (AMD EPYC, Intel Xeon).", "RPBE single point on a slab in our DFT code, with a search for lower electronic states, 2 runs (72 to 84 atoms): 29 to 65 s each on 16 vCPUs (AMD EPYC, Intel Xeon).", "searches for saddles and their ends with a learned potential, and not DFT (84 atoms): 40 s on one shared H100.", "rev-vdW-DF2 force constants of an adsorbate by finite differences in our DFT code, 2 runs (84 atoms): 920 to 1,071 s each on 16 vCPUs (AMD EPYC)."]}